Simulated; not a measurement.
{"material": "amorphous Zn₆₀Ga₁₅Sn₁₄In₁₁ oxide", "nominal_atomic_percent": {"Ga": 6.61, "In": 4.85, "O": 55.95, "Sn": 6.17, "Zn": 26.43}, "how_its_cells_were_made": "The learned potential PET-MAD-S 1.6 cooled 6 melts of about 101 atoms (starting temperature 2400 to 2800 K) at 53 to 61 K/ps, with its pressure corrected to DFT's, to 45% of their starting temperature, and then to 300 K in a few ps. VASP, in r²SCAN+rVV10 without spin, then relaxed each glass's atoms and volume at 0 K. Springs kept the hot anions from pairing. So fast a quench leaves more disorder than a real glass has, and the composition may really crystallise or unmix.", "cells": 6, "density": {"method": "The volume that VASP's r²SCAN+rVV10 gave after the learned potential's quench.", "known_error": "It was 4% from the measured density (root mean square) in 45 oxide glasses and dense films.", "g_per_cm3": 5.99}, "thermal_conductivity": {"method": "Calculated by the harmonic theory of Allen and Feldman, in r²SCAN+rVV10 without spin, by our plane-wave PAW DFT code. That relaxed each cell's atoms again at its volume, to 0.003 eV/Å, and found its force constants by perturbation theory, at 500 eV and Γ. They were interpolated to 4×4×4 wavevectors, with the long-ranged forces of the Born charges. A mode's diffusivity sums its couplings to the others by the heat flux, and we gave that sum's delta function a Gaussian's standard deviation of 0.94 to 0.99 meV, which is four spacings of the lower half of the modes. The modes have Bose–Einstein statistics, and the structure is frozen at every temperature. Anharmonicity, the long free paths of sound waves, any electrons' heat and a film's interfaces are left out.", "known_error": "It usually reads low, and it failed its check on films. For about 55 bulk oxide glasses at room temperature, it gave a median 0.8 of the measured value, and 0.65 to 1.1 for eight in ten. About a quarter of those were measured as diffusivities, which we multiplied by our own heat capacities. For 19 oxide and nitride films the median was 0.8 too, but that range was 0.5 to 1.6, and it predicted the changes between one laboratory's films no better than assuming none. In–Zn and In–Ga–Zn oxides read 0.45 to 0.75, and no oxide of Hf or Zr could be checked. Other temperatures are nearly unchecked, and the cold values can be much lower still, as Si₃N₄'s was at 100 K.", "numerical_tests": "In tests on three to fourteen oxide cells each, other k-points, a higher cutoff or HSE06 moved the value at 300 K by under 2%. Twice the atoms moved Al₂O₃'s by 2%, and SiO₂'s by −1 ± 8%. VASP's force constants, with our own sum, agreed within 3% in two cells.", "cautions": ["Some of these results are doubtful; see the notes after them."], "at_300_k_w_per_m_k": 0.821, "its_standard_error_over_the_cells": 0.01, "by_cell_at_300_k_w_per_m_k": {"1": 0.783, "2": 0.849, "3": 0.818, "4": 0.836, "5": 0.798, "6": 0.844}, "thermal_diffusivity_at_300_k_mm2_per_s": 0.305, "by_temperature_w_per_m_k": {"100 K": 0.471, "150 K": 0.615, "200 K": 0.711, "250 K": 0.777, "300 K": 0.821, "400 K": 0.875, "500 K": 0.904, "600 K": 0.921}, "notes_on_the_results": {"cautions": ["In cells 4 and 6, the Bragg reflections are near or over our limit for a glass, so there may be some crystalline order."]}}, "minimum_thermal_conductivity": {"method": "Cahill and Pohl's formula, for comparison, with the speeds of sound from Voigt's averages of VASP's r²SCAN+rVV10 elastic constants. For those a learned potential proposed how the ions follow a strain.", "known_error": "For about 75 oxides and nitrides, the value at 300 K was a median 1.0 times the measured one, and 0.7 to 1.6 for eight in ten. Such cells' Young's moduli average about a fifth under the measured ones, so the speeds are probably a tenth low.", "longitudinal_and_transverse_speeds_km_per_s": [5.38, 2.71], "at_300_k_w_per_m_k": 1.0, "at_high_temperature_w_per_m_k": 1.1}, "thermodynamics": {"method": "Our harmonic sums over the same r²SCAN+rVV10 modes of our DFT code, at constant volume.", "known_error": "They weren't checked against measurements. They leave out anharmonicity, expansion, the glass transition and the configurational entropy.", "heat_capacity_j_per_g_k": {"100 K": 0.205, "150 K": 0.295, "200 K": 0.364, "250 K": 0.414, "300 K": 0.449, "400 K": 0.494, "500 K": 0.519, "600 K": 0.533}, "vibrational_entropy_at_300_k_j_per_k_and_mole_of_atoms": 21.9, "zero_point_energy_mev_per_atom": 61.8}, "vibrations": {"method": "Our sums over the same harmonic r²SCAN+rVV10 modes and Allen–Feldman diffusivities of our DFT code, with the cells pooled. A participation ratio is 1 where all atoms share a mode's energy equally.", "known_error": "They weren't checked against measurements. In four cells of various glasses, VASP's wavenumbers agreed within about 5 cm⁻¹ (root mean square). So small a cell describes the lowest band poorly, and overstates a localised mode's participation ratio.", "columns": ["per cent of the modes", "their mean diffusivity in mm²/s", "per cent of the conductivity at 300 K", "their mean participation ratio at Γ", "per cent of the infrared intensity at Γ, by the Born charges of every cell"], "by_wavenumber_per_cm": {"0 to 50": [1.3, 1.033, 5.8, 0.15, 0.2], "50 to 100": [9.4, 0.443, 17.1, 0.29, 1.2], "100 to 150": [13.4, 0.384, 20.9, 0.33, 2.0], "150 to 200": [10.1, 0.37, 14.7, 0.38, 3.4], "200 to 250": [8.7, 0.309, 10.2, 0.4, 4.7], "250 to 300": [7.4, 0.213, 5.7, 0.37, 6.8], "300 to 350": [6.6, 0.193, 4.3, 0.3, 12.9], "350 to 400": [5.8, 0.207, 3.8, 0.24, 15.3], "400 to 450": [6.3, 0.222, 4.2, 0.24, 16.3], "450 to 500": [6.4, 0.24, 4.2, 0.26, 11.8], "500 to 550": [6.2, 0.226, 3.5, 0.24, 8.0], "550 to 600": [5.9, 0.193, 2.6, 0.22, 5.8], "600 to 650": [5.2, 0.161, 1.7, 0.16, 4.9], "650 to 700": [3.8, 0.133, 1.0, 0.12, 3.9], "700 to 750": [2.5, 0.06, 0.3, 0.06, 1.8], "750 to 800": [1.0, 0.016, 0.0, 0.03, 1.1], "800 to 850": [0.1, 0.004, 0.0, 0.02, 0.0]}}, "dielectric_response": {"method": "Perturbation theory in r²SCAN+rVV10 by our DFT code, on a shifted 2×2×2 mesh, with the ions' part from the harmonic modes at Γ. One soft mode can dominate that part in a cell, so these are medians over every cell.", "known_error": "These weren't themselves checked against measurements. In 356 oxide cells both constants were a median 2% above those of a method in VASP, whose static constant erred by about 25% against measured oxides. That one was 1.6 to 1.8 times too high for five of nine films with much La or Zr, and only 0.4 to 0.6 of the four highest measured constants, those of Nb₂O₅, SrTa₂O₆, LaLuO₃ and a bismuth borate.", "electronic_dielectric_constant": 4.21, "static_dielectric_constant": 13.3, "mean_born_charges_e": {"Ga": 2.9, "In": 3.25, "O": -2.07, "Sn": 3.91, "Zn": 2.15}}, "run_times": ["r²SCAN+rVV10 relaxation, perturbation theory with a field and Allen–Feldman sums in our DFT code, 6 runs (98 to 102 atoms): 518 to 694 s each on 16 vCPUs (AMD EPYC)."]}